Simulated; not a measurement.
{"formula": "LaY2Co6", "space_group": "P6/mmm", "property": "magnetic moments under pressure", "method": {"name": "r²SCAN, from cells of slightly less and more volume with the shape and atoms relaxed, at 0 K", "program": "dft", "known_error": "In our tests of r²SCAN on three strongly magnetic metals, the net moment's fall with pressure was within 12% of the measured one in two of them, but three times too small in YFe₂, and in 29 crystals whose d ln m/d ln V was 1 or more, another meta-GGA found no magnetic order in half, and typically differed by a factor of two in the rest."}, "notes": ["The remaining notes are on the crystal's structure and ground state.", "r²SCAN puts the magnetic metals Cr, Fe and Co too low in energy beside many of their compounds, so one that has been made can seem unstable, most of all where that element is among its competing phases.", "r²SCAN can give a metal moments that are too large, or that the real one lacks, and can choose the wrong order."], "structure": {"cell": {"a": 6.781, "c": 4.138}, "sites": [["La", "1a", 0, 0, 0], ["Y", "2c", "1/3", "2/3", 0], ["Co", "6k", 0.336, 0, 0.5]], "relaxed_in": "r²SCAN", "starting_structure": "a calculated one from the Alexandria database"}, "values": {"log_moment_slope_with_log_volume": 0.88, "hydrostatic_bulk_modulus_GPa": 96.4}, "ground_state": {"method": "r²SCAN", "program": "dft", "energy_above_hull_meV_per_atom": 65, "magnetic_order": "antiferromagnetic"}, "notes_on_the_results": {"notes": ["With 2% less and more volume (steps of 0.02 in ln V), and the shape and atoms relaxed, in the same magnetic order, the pressure changes by +2.00 and −1.85 GPa, which is a bulk modulus of 96.4 GPa. Each 1% of volume changes a by 0.26% and c by 0.47%.", "The integral of the spin density's size, which is 1.39 μB per atom, changes by −1.79% when squeezed and by +1.75% when stretched, so d ln m/d ln V is 0.88."]}, "run_times": {"this_property": ["r²SCAN relaxation in a fixed cell, 5 runs (18 atoms, 384 k-points, spin-polarised): from 36 s (1 step) to 56 s (3 steps) on 16 vCPUs (AMD EPYC), summing to 4.1 min."]}}